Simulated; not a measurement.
{"formula": "Sr2LaF7", "space_group": "P3m1", "property": "spin–orbit splittings at the band edges", "method": {"name": "r²SCAN with spin–orbit coupling", "program": "dft", "known_error": "In our tests on 11 semiconductors with no atom heavier than tellurium, r²SCAN's split-off energies were typically 5% under the measured ones (in Carrier and Wei, arXiv:cond-mat/0403409), while its gaps are usually too narrow, and its spin splittings have had only one test against measurement (Sakano et al., arXiv:1205.3005)."}, "notes": ["The bands, and so the gap, were made self-consistent with spin–orbit coupling, with no atom moved.", "Coordinates of k are in the reciprocal axes of the conventional cell.", "The remaining notes are on the crystal's structure and ground state.", "The gap of a halide in r²SCAN is typically 25 to 35% too narrow, by our tests."], "caution": "Some of these results are doubtful; see the notes after them.", "structure": {"cell": {"a": 4.104, "c": 10.17}, "sites": [["Sr", "1a", 0, 0, 0], ["Sr", "1b", "1/3", "2/3", 0.3318], ["La", "1c", "2/3", "1/3", 0.6493], ["F", "1a", 0, 0, 0.2393], ["F", "1a", 0, 0, 0.5213], ["F", "1a", 0, 0, 0.7627], ["F", "1b", "1/3", "2/3", 0.0791], ["F", "1b", "1/3", "2/3", 0.6272], ["F", "1c", "2/3", "1/3", 0.4062], ["F", "1c", "2/3", "1/3", 0.901]], "relaxed_in": "r²SCAN", "starting_structure": "a calculated one from the Alexandria database"}, "values": {"r²SCAN_gap_without_the_coupling_eV": 6.42, "r²SCAN_gap_with_the_coupling_eV": 6.33, "valence_top_at": "Γ", "conduction_bottom_at": "near k = (0.33, 0.33, 0.17)", "valence_spin_splitting_meV": 0, "valence_spin_splitting_coefficient_α_eV_Å": "under 0.05", "conduction_spin_splitting_meV": 67}, "ground_state": {"method": "r²SCAN", "program": "dft", "energy_above_hull_meV_per_atom": 46, "magnetic_order": "none"}, "notes_on_the_results": {"notes": ["Without the coupling, the conduction edge at K has three levels within 60 meV. With it, the second pair of levels there lies 67 meV higher than the first, and the third 118 meV higher. The closest fit to one threefold level has a split-off energy of 84 meV. That doesn't count as a value, since they may be unrelated f levels of La.", "Without the coupling, the valence edge isn't a threefold level that lies clear of the other bands, so it gets no split-off energy.", "Spins at the valence edge: the band's two branches lie within 1 meV of each other. Near Γ they have no splitting that is linear in k, or one with a coefficient under 0.05 eV Å.", "Spins at the conduction edge: the next level's spin isn't opposed to the edge's. The edge and the nearest level with an opposed spin lie 67 meV apart, with their spins along [0 0 1]. The edge is a valley away from the k-points at which time reversal makes them meet, so it has no linear coefficient. Of such points the band comes nearest to the edge at M, 20 meV higher, near which its branches part by 2αk, with α of 0.05 eV Å along [0 1 0] and next to nothing across it."]}, "run_times": {"this_property": ["r²SCAN+SOC single point with band energies (10 atoms, 72 k-points, with a search for the band edges over many further k-points): 14 s on 16 vCPUs (AMD EPYC)."]}}